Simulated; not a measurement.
{"formula": "InNp2F8", "space_group": "C2/m", "property": "relaxed structure and formation energy", "method": {"name": "r²SCAN+U (U = 1 eV on Np)", "program": "dft", "known_error": "On 18 oxides and halides of Np and Pu in our tests, each left out of the fit of its elements' energies, it missed measured formation enthalpies by 0.04 eV per atom on average, but, partly against estimated enthalpies, it put some halides 0.05 to 0.27 too low. Its competing phases and elements may have used any of our builds. Put on one zero, their energies agreed within 0.13 meV per atom in nine of ten, but about one magnetic run in fifty ended in another state."}, "notes": ["A learned potential took the relaxation's first steps, and DFT finished it. No distortion of lower symmetry was looked for, except any that an order of spins or orbitals brings, so the crystal may be unstable against one.", "The values with spin–orbit coupling rest on a further run, with no atom moved and the spins started along c. All the others leave it out.", "The hull is built from a list of measured and predicted phases of these elements, in the same method. Most of those were relaxed by a learned potential and then loosely by DFT, which in a few left the potential's cell as it was.", "The energies of the metals with a U, and of O₂, F₂ and Cl₂, each have a shift that is fitted to measured formation enthalpies.", "In our tests on halides, partly against estimated enthalpies, the method favoured trivalent Np too much, by up to 0.25 eV per atom, which bears on the energy above the hull.", "A label such as F1 counts that element's sites, in the structure's order.", "The formation energy is relative to tetragonal In, Np's fitted energy and F₂'s fitted energy.", "Our list of phases has no other structure of this formula, so none was compared.", "The moments on neptunium are the spins alone, without the orbital moment, which opposes the spin and is usually as large or larger. The real moments on neptunium, and their order, may be quite different, or they may vanish.", "Neptunium has no stable isotope, so this crystal is radioactive.", "Its gap is called direct or indirect in the zone of the magnetic cell, which is 4 times as large as the crystal's primitive cell and folds its bands.", "The formation energy isn't corrected for spin–orbit coupling.", "In our tests on NpO₂ and PuO₂, the gap in r²SCAN+U was 0.9 to 1.4 eV too narrow (against the measured gaps in McCleskey et al., J. Appl. Phys. 113, 013515, 2013).", "r²SCAN+U can choose the wrong magnetic order, or give one to a crystal that really has none."], "caution": "Some of these results are doubtful; see the notes after them.", "structure": {"cell": {"a": 7.228, "b": 11.017, "c": 4.463, "beta": 99.73}, "sites": [["In", "2a", 0, 0, 0], ["Np", "4h", 0, 0.3224, 0.5], ["F", "4g", 0, 0.2663, 0], ["F", "4i", 0.3963, 0, 0.2362], ["F", "8j", 0.191, 0.1474, 0.5753]], "relaxed_in": "r²SCAN+U (U = 1 eV on Np)", "before_relaxation": {"source": "a calculated one from the Alexandria database", "space_group": "C2/m", "cell": {"a": 7.228, "b": 11.178, "c": 4.508, "beta": 98.51}, "sites": [["In", "2a", 0, 0, 0], ["Np", "4h", 0, 0.3243, 0.5], ["F", "4g", 0, 0.2745, 0], ["F", "4i", 0.3988, 0, 0.2422], ["F", "8j", 0.1894, 0.1486, 0.5692]]}}, "values": {"formation_energy_eV_per_atom": -3.63, "energy_above_hull_meV_per_atom": 117, "band_gap_eV": 0.06, "gap_is_direct": true, "least_direct_gap_eV": 0.06, "density_g_per_cm3": 7.03, "volume_Å3_per_atom": 15.92, "magnetic_order": "antiferromagnetic", "kind_of_order_is_decided_in_this_method": true, "net_moment_μB_per_formula_unit": 0.0, "band_gap_with_spin_orbit_eV": 0.06, "dimensions_of_bonding": 3, "is_polar": false, "nearest_neighbours_Å": {"Np–F": 2.32, "In–F": 2.88}, "neighbours": {"In": "12 F at 2.88 to 3.15 Å [InF₁₂ cuboctahedron]", "Np": "8 F (2 at 2.32, 4 at 2.34 and 2 at 2.36 Å)", "F1": "2 Np at 2.32 Å (149° apart) and 1 In at 2.93 Å", "F2": "2 Np at 2.34 Å (113° apart) and 1 In at 2.88 Å", "F3": "2 Np at 2.34 and 2.36 Å (114° apart) and 2 In at 3.00 and 3.15 Å"}, "shortest_distances_of_other_pairs_Å": {"Np–Np": 3.91}, "lowest_mixture_of_other_formulas": [{"formula": "NpF3", "space_group": "P6_3cm", "share_of_atoms": 0.727, "formation_energy_eV_per_atom": -4.209, "structure_is_by_analogy": true}, {"formula": "InF2", "space_group": "C2/c", "share_of_atoms": 0.273, "formation_energy_eV_per_atom": -2.512, "structure_is_from": "Alexandria"}], "energy_above_that_mixture_meV_per_atom": 117}, "notes_on_the_results": {"notes": ["Through its 12 F, In shares faces with 2 In and 4 Np, edges with 4 Np, and corners with 4 Np. Through its 8 F, Np shares faces with 2 In, edges with 2 In and 3 Np, and corners with 2 In and 2 Np.", "An order of the f orbitals strains the crystal by up to 0.3% and shifts atoms by up to 0.07 Å, which is averaged out in the structure that is given. Before that averaging, half of Np has 8 F at 2.32 to 2.39 Å and half has 8 F at 2.29 to 2.37 Å.", "Occupations of the f shells' natural orbitals, out of 1 for each spin, with U = 1 eV on Np: half of Np, majority 1.00 × 2, 0.99, 0.61, 0.06, 0.03 × 2 and minority 0.05, 0.03 × 3, 0.02 × 3; half of Np, majority 1.00 × 2, 0.99, 0.45, 0.07, 0.04, 0.03 and minority 0.06, 0.04, 0.03 × 2, 0.02 × 3. These 5f orbitals are found without spin–orbit coupling, which would mix them, so the real states are combinations of them.", "The electrons with a U may settle in several states, and this is the lowest that a search found in this cell. The orbitals with a U have less symmetry than the starting structure, and the atoms were free to follow.", "Spin–orbit coupling changes the gap by at most a third, and on average narrows the direct gaps by under a third of the least one, so the bands are taken not to be inverted by it. Its band edges weren't searched for again with spin–orbit coupling, so its gap with that may be too wide."]}, "run_times": {"relaxation_and_ground_state": ["The learned potential PET-OMat, first guess at the structure, which DFT may not use (11 atoms): 10 s on 4 vCPUs (AMD EPYC).", "r²SCAN+U single point, 2 runs (11 atoms, 60 k-points, spin-polarised): 43 to 50 s each on 4 vCPUs (Intel Xeon).", "r²SCAN+U single point, 21 runs (spin-polarised, light settings): from 32 s (44 atoms, 12 k-points) to 22 min (44 atoms, 48 k-points) on 16 vCPUs, summing to 1.9 h.", "r²SCAN+U single point, 2 runs (44 atoms, spin-polarised): 18 min (48 k-points, light settings) and 26 min (192 k-points) on 32 vCPUs.", "r²SCAN+U search for the lowest filling of the orbitals (11 atoms, 16 k-points, spin-polarised, light settings): 18 s on 4 vCPUs (Intel Xeon).", "r²SCAN+U search for the lowest filling of the orbitals (44 atoms, 6 k-points, spin-polarised, light settings): 5.9 min on 16 vCPUs (AMD EPYC).", "r²SCAN+U relaxation, 5 runs (11 atoms, spin-polarised): from 4.1 min (540 k-points, 2 steps) to 12 min (768 k-points, 2 steps) on 16 vCPUs (Intel Xeon), summing to 41 min.", "r²SCAN+U relaxation, 4 runs (spin-polarised): from 32 min (22 atoms, 135 k-points, 15 steps) to 4.9 h (44 atoms, 72 k-points, 16 steps) on 32 vCPUs (Intel Xeon), summing to 7.9 h.", "r²SCAN+U relaxation, with its SCF unconverged, 4 runs (spin-polarised): from 4.8 min (22 atoms, 135 k-points) to 26 min (44 atoms, 72 k-points) on 16 vCPUs (Intel Xeon), summing to 62 min.", "r²SCAN+U relaxation, with its SCF unconverged (44 atoms, 192 k-points, spin-polarised): 23 min on 32 vCPUs (Intel Xeon).", "r²SCAN+U single point, with its SCF unconverged (44 atoms, 48 k-points, spin-polarised, light settings): 32 min on 16 vCPUs (Intel Xeon).", "r²SCAN+U single point, with its SCF unconverged (44 atoms, 192 k-points, spin-polarised): 21 min on 32 vCPUs (Intel Xeon).", "r²SCAN+U relaxation, unfinished (44 atoms, 72 k-points, spin-polarised): 5.0 h on 32 vCPUs (Intel Xeon).", "r²SCAN+U single point, out of memory (44 atoms, 192 k-points, spin-polarised): 3 s on 32 vCPUs (Intel Xeon).", "r²SCAN+U single point with band energies, 2 runs (44 atoms, 192 k-points, spin-polarised): 4.5 min (bands at 30 k-points) and 6.0 min (bands at 196 k-points) on 32 vCPUs (AMD EPYC).", "r²SCAN+U single point with band energies (44 atoms, 48 k-points, bands at 13 k-points, spin-polarised): 2.4 min on 16 vCPUs (AMD EPYC).", "r²SCAN+U+SOC single point with band energies (44 atoms, 48 k-points, bands at 13 k-points): 31 min on 32 vCPUs (AMD EPYC).", "Together these used 550 vCPU-hours."]}}